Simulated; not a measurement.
{"formula": "FeIn2AlO6", "space_group": "R3", "property": "electric field gradients and quadrupole couplings", "method": {"name": "r²SCAN+U (U = 2.5 eV on Fe)", "program": "dft", "known_error": "In our tests on 74 crystals, none a known magnet or with a U, 83 quadrupole couplings lay typically 10% from the measured ones, but small ones can be far off, and in four salts with nearly degenerate d orbitals Fe's Mössbauer splittings were mostly 1.6 to 3 times too large."}, "notes": ["The gradients are for atoms at rest. Vzz is the tensor's principal value of largest size. A coupling is the size of eQVzz/h, for the isotope's tabulated quadrupole moment Q (Stone, IAEA, INDC(NDS)-0833, 2021). A site's number counts its element's sites in the structure's order.", "Spin–orbit coupling is left out, which can move the gradients at and beside In. In our tests it moved some heavy elements' by next to nothing, and Bi's in Bi₂Se₃ by over half.", "The gradients are those of the magnetic state, whose order, uneven filling of the orbitals or slight distortion can give a site a gradient or an asymmetry that the structure's symmetry forbids. Where it makes a site's atoms differ, the largest is given. An NQR line leaves out the hyperfine field of that order, which would split it.", "The remaining notes are on the crystal's structure and ground state.", "In our tests on oxides, the gap in r²SCAN with a U missed measured ones by 0.5 eV on average, and was about as often too wide as too narrow.", "r²SCAN+U can choose the wrong magnetic order, or give one to a crystal that really has none."], "structure": {"cell": {"a": 5.222, "c": 13.735}, "sites": [["Fe", "3a", 0, 0, 0], ["In", "3a", 0, 0, 0.2173], ["In", "3a", 0, 0, 0.7218], ["Al", "3a", 0, 0, 0.5046], ["O", "9b", 0.0031, 0.3854, 0.77], ["O", "9b", 0.0255, 0.6292, 0.2655]], "relaxed_in": "r²SCAN+U (U = 2.5 eV on Fe)", "starting_structure": "a calculated one from the Alexandria database"}, "values": {"sites": {"Fe": {"Vzz_1e21_V_per_m2": 1.66, "asymmetry": 0.01}, "In1": {"Vzz_1e21_V_per_m2": 8.33, "asymmetry": 0.0, "isotope": "115In", "quadrupole_coupling_size_MHz": 156, "highest_NQR_line_MHz": 25.9}, "In2": {"Vzz_1e21_V_per_m2": 7.99, "asymmetry": 0.0, "isotope": "115In", "quadrupole_coupling_size_MHz": 149, "highest_NQR_line_MHz": 24.9}, "Al": {"Vzz_1e21_V_per_m2": 0.37, "asymmetry": 0.01, "Vzz_axis": "along c", "isotope": "27Al", "quadrupole_coupling_size_MHz": 1.32, "highest_NQR_line_MHz": 0.397}, "O1": {"Vzz_1e21_V_per_m2": -3.77, "asymmetry": 0.61, "isotope": "17O", "quadrupole_coupling_size_MHz": 2.33, "highest_NQR_line_MHz": 0.658}, "O2": {"Vzz_1e21_V_per_m2": -3.53, "asymmetry": 0.55, "isotope": "17O", "quadrupole_coupling_size_MHz": 2.18, "highest_NQR_line_MHz": 0.622}}}, "ground_state": {"method": "r²SCAN+U", "program": "dft", "energy_above_hull_meV_per_atom": 60, "magnetic_order": "antiferromagnetic"}, "notes_on_the_results": {"notes": ["By Löwdin's projections, Al's p orbital along the axis of Vzz holds 0.43 electrons, and the two across it 0.43 each on average. These counts move charge from anions to cations, so they compare only between sites with like neighbours, and to about 0.03 electron. In our tests an imbalance of under 0.2 electron followed the gradient poorly."]}, "run_times": {"this_property": ["r²SCAN+U single point with electric field gradients (20 atoms, 216 k-points, spin-polarised): 40 s on 16 vCPUs (AMD EPYC).", "r²SCAN+U single point (20 atoms, 216 k-points, spin-polarised): 50 s on 16 vCPUs (AMD EPYC).", "Together these used 24 vCPU-minutes."]}}